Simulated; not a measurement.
{"material": "amorphous SiO₂/largely crystalline HfO₂ with an oxide layer of 75% Ho and 25% Nb", "family": "dipole layers between amorphous silica and largely crystalline hafnia", "design": {"dopant": "Nb", "codopant": "Ho", "share": 75}, "added_cations_1e14_per_cm2": {"Ho": 5.44, "Nb": 1.81}, "method": "Learned potentials made this structure. NEP89 quenched the two films, and PET-MAD relaxed them, and then, with every mass set to 25 u, melted the middle of the stack at 5000 K, held it at 3200 K for 4.5 ps, cooled it to 1400 K in 9 ps and then to 100 K, and relaxed it. r²SCAN in our DFT code at 500 eV (PAW, Γ point, dipole correction) then relaxed it for up to 12 steps, towards 0.12 eV/Å. Atoms tagged 0 stayed where the potentials put them, and those tagged 2 moved as one body. The undoped stacks' and crystalline oxides' values were calculated beforehand in our DFT code, with the same PAW files. A threshold shift is the vacuum step of a blank, which is the same stack with a layer of HfO₂, less this stack's. The learned potential is poor for open 4f shells, so it melted Y in place of Ho, and only the DFT relaxation tells the two apart. There Ho is trivalent, with its 4f electrons held in the core, so their levels are left out of the gap.", "check_against_measurements": "This method missed its check: for six elements, differences between mean shifts were 0.32 V off, where 0.25 was allowed and predicting no change gives 0.44. That supports a large change's direction, and not its size. The other quantities are unchecked. No measured shift was compared for Ho. No measured shift was compared for Nb.", "limits": "There is no silicon channel, gate metal or fixed charge, and the layer was put at the interface by hand. The potentials have no explicit long-range electrostatics. PET-MAD's energies favour large dipoles more than r²SCAN's do, so it probably exaggerates differences between layers. The slab's free faces can set its gap. The melt's height is fixed by an assumed volume for each oxide, which the added thickness mostly repeats.", "note": "This is one small glass. Its step scatters from glass to glass by 0.6 to 1.2 V, depending on the layer, so only the mean of many is a prediction. A state's shares are as our DFT code divides it among the atoms, and another division would give other shares.", "caution": "Some of these results are doubtful; see the notes after them.", "zero_of_the_shifts": "The blank only adds HfO₂ to HfO₂, which should shift nothing, yet its vacuum step lies 0.26 ± 0.05 V from that of the stack with no layer, for an unknown cause. So the zero of these shifts is unsure by about that much, and those from the blank were mostly more negative than the measured ones.", "threshold_shift_of_all_cells_V": {"mean": -0.393, "standard_error": 0.077, "cells": 127, "mean_from_the_stack_with_no_layer": -0.137}, "r2SCAN": {"vacuum_step_hafnia_less_silica_eV": -0.639, "slab_gap_eV": 3.741, "highest_filled_state_shares": {"Si": 0.0, "O": 0.95, "Hf": 0.05, "Ho": 0.0, "Nb": 0.0}, "lowest_empty_state_shares": {"Si": 0.01, "O": 0.34, "Hf": 0.04, "Ho": 0.04, "Nb": 0.57}, "threshold_shift_V": -1.453, "largest_force_left_eV_per_angstrom": 0.051, "dopants": {"Ho": {"effective_coordination_number": 5.34, "oxygen_bond_angstrom": 2.263, "share_of_its_oxygens_on_Si": 0.24, "share_of_its_oxygens_on_Hf": 0.64}, "Nb": {"effective_coordination_number": 4.24, "oxygen_bond_angstrom": 1.902, "share_of_its_oxygens_on_Si": 0.1, "share_of_its_oxygens_on_Hf": 0.6}}, "Si_O_Si_bridges": 45, "oxygens_on_one_Si": 6, "O_O_bonds": 0}, "structure_from_the_learned_potentials": {"cell_angstrom": [10.5, 10.5, 29.0], "elements": "Si O Si Si Si O O O O Si O O Si O O O O O Si O O Si O O Si Si O Si O Si O O O O Si O O Si O Si O O O Si Si O Si Si Si O Si O O O Si O O O O O O O O Si O O O O O Si O O O Hf Hf Hf Hf Hf Hf O Hf O Hf O O O O O Hf Hf O O O O Hf O O O Hf O O O O O Hf O O O O Hf Hf Hf Hf O O O O O O O O Hf O Hf O O O Hf O O O O Hf O O O O Hf O Hf O O Hf O O Ho O O Nb O O Ho O O Ho O O O Ho O O O Ho Ho Nb O", "tags": "1111011000111011111000110010011000100100011110010011110001100100001101111212212111112121222112222111121212112122121122111121122111221122222212221111111111111111111111", "positions_angstrom": [[9.304, 8.356, 11.563], [1.231, 1.217, 13.761], [6.367, 7.748, 11.592], [2.331, 7.347, 9.35], [8.864, 7.868, 6.173], [10.351, 2.041, 11.608], [1.497, 6.256, 10.247], [5.533, 2.681, 6.511], [7.373, 4.471, 5.871], [2.384, 2.802, 8.726], [3.551, 1.631, 14.373], [9.261, 3.958, 10.12], [5.562, 4.77, 11.569], [10.433, 10.126, 8.402], [4.563, 9.998, 10.074], [8.886, 1.118, 9.664], [9.191, 8.024, 9.983], [3.337, 1.779, 9.544], [7.904, 7.45, 9.196], [9.747, 3.645, 5.222], [7.304, 3.575, 8.315], [9.928, 2.061, 5.602], [6.794, 3.7, 11.588], [9.806, 9.907, 11.657], [4.35, 5.27, 8.631], [6.373, 3.944, 7.021], [2.664, 8.418, 10.537], [0.784, 9.171, 7.39], [3.167, 4.187, 8.512], [1.07, 6.174, 11.83], [0.674, 4.505, 11.895], [6.188, 0.344, 5.492], [8.029, 0.079, 7.337], [1.421, 7.861, 8.075], [0.087, 3.414, 10.798], [2.064, 2.247, 7.263], [4.922, 0.519, 7.845], [6.541, 2.083, 11.755], [10.311, 8.581, 6.252], [8.949, 4.845, 6.004], [3.718, 6.763, 8.71], [10.37, 7.251, 12.148], [5.226, 1.898, 16.557], [8.495, 4.528, 8.847], [4.721, 0.936, 9.415], [1.906, 10.106, 6.706], [2.13, 1.106, 6.13], [9.266, 0.881, 11.232], [5.07, 1.144, 6.344], [5.334, 5.141, 7.362], [3.795, 9.317, 11.278], [4.964, 8.476, 12.086], [5.852, 1.669, 10.308], [7.797, 5.865, 9.367], [7.746, 10.481, 5.732], [3.649, 1.097, 5.546], [9.071, 6.394, 5.498], [5.065, 4.958, 10.039], [4.416, 4.251, 12.591], [9.815, 1.931, 7.231], [0.899, 1.515, 5.131], [7.504, 0.599, 18.015], [9.45, 4.824, 7.56], [9.256, 0.728, 8.17], [8.181, 7.773, 7.658], [7.981, 8.925, 5.292], [6.152, 6.217, 12.04], [7.905, 1.225, 11.974], [8.751, 1.072, 5.014], [2.663, 0.397, 13.732], [6.564, 7.973, 9.97], [1.107, 3.096, 9.618], [1.668, 9.067, 19.891], [6.994, 9.122, 23.556], [5.124, 7.521, 18.564], [8.744, 6.538, 22.457], [5.241, 1.287, 22.455], [3.437, 4.964, 19.897], [5.241, 6.536, 22.458], [5.154, 3.815, 20.028], [6.995, 4.817, 19.809], [5.434, 1.068, 20.138], [8.682, 2.203, 18.4], [3.483, 1.061, 18.504], [1.74, 10.417, 23.926], [8.902, 3.752, 19.756], [10.496, 5.13, 21.978], [1.767, 0.993, 20.383], [10.493, 9.125, 23.557], [1.741, 6.537, 22.462], [10.489, 10.379, 21.973], [1.801, 3.682, 20.233], [1.743, 6.26, 20.326], [3.49, 10.374, 21.971], [10.492, 3.873, 23.559], [6.993, 2.4, 22.167], [1.74, 2.723, 23.982], [5.246, 6.304, 20.282], [8.697, 7.44, 18.719], [0.731, 3.889, 17.986], [6.868, 6.133, 18.224], [8.743, 7.974, 23.984], [10.07, 8.975, 18.099], [5.241, 10.415, 23.928], [7.004, 10.108, 19.81], [10.493, 7.655, 22.167], [1.877, 6.556, 16.195], [8.621, 6.188, 20.338], [8.74, 10.416, 23.932], [3.435, 10.061, 19.877], [8.743, 1.287, 22.457], [3.492, 9.123, 23.555], [10.376, 10.144, 19.85], [1.742, 7.977, 23.986], [5.177, 8.989, 20.045], [8.679, 8.939, 20.18], [6.994, 10.373, 21.971], [3.491, 7.649, 22.17], [5.02, 7.16, 16.408], [9.3, 2.399, 16.428], [7.806, 8.241, 12.218], [5.151, 2.406, 18.548], [10.492, 2.407, 22.164], [1.763, 2.249, 18.771], [3.45, 6.254, 18.367], [6.993, 7.65, 22.168], [8.739, 5.165, 23.929], [2.09, 4.61, 16.584], [8.636, 1.022, 20.291], [2.902, 9.575, 14.708], [5.242, 2.723, 23.981], [3.488, 5.122, 21.975], [0.108, 4.903, 19.849], [6.932, 3.322, 18.306], [6.99, 5.124, 21.973], [3.491, 2.4, 22.168], [5.24, 5.164, 23.931], [3.491, 3.872, 23.559], [8.744, 2.724, 23.984], [1.739, 1.289, 22.453], [8.606, 7.262, 16.635], [5.242, 7.974, 23.982], [6.992, 3.871, 23.557], [1.742, 5.166, 23.938], [6.971, 8.345, 15.053], [1.622, 7.601, 18.284], [9.945, 10.499, 15.373], [10.375, 6.317, 18.469], [0.269, 1.623, 15.546], [3.377, 3.599, 18.075], [6.664, 5.156, 15.046], [3.729, 0.308, 16.419], [6.932, 8.658, 18.206], [3.053, 10.387, 12.234], [5.406, 3.21, 14.725], [5.81, 1.863, 13.14], [3.556, 4.626, 15.137], [2.181, 6.201, 12.996], [3.345, 7.056, 14.772], [1.746, 1.379, 16.666], [3.61, 8.99, 17.978], [1.072, 3.617, 15.157], [2.416, 3.666, 13.437], [8.341, 9.517, 16.432], [6.86, 6.741, 15.961], [10.494, 1.222, 18.566]]}, "structure_after_r2SCAN": {"cell_angstrom": [10.5, 10.5, 29.0], "elements": "Si O Si Si Si O O O O Si O O Si O O O O O Si O O Si O O Si Si O Si O Si O O O O Si O O Si O Si O O O Si Si O Si Si Si O Si O O O Si O O O O O O O O Si O O O O O Si O O O Hf Hf Hf Hf Hf Hf O Hf O Hf O O O O O Hf Hf O O O O Hf O O O Hf O O O O O Hf O O O O Hf Hf Hf Hf O O O O O O O O Hf O Hf O O O Hf O O O O Hf O O O O Hf O Hf O O Hf O O Ho O O Nb O O Ho O O Ho O O O Ho O O O Ho Ho Nb O", "tags": "1111011000111011111000110010011000100100011110010011110001100100001101111212212111112121222112222111121212112122121122111121122111221122222212221111111111111111111111", "positions_angstrom": [[9.252, 8.347, 11.551], [0.944, 0.987, 13.634], [6.306, 7.712, 11.583], [2.308, 7.305, 9.331], [8.864, 7.868, 6.173], [10.332, 2.026, 11.562], [1.428, 6.208, 10.174], [5.533, 2.681, 6.511], [7.373, 4.471, 5.871], [2.384, 2.802, 8.726], [3.269, 1.601, 14.171], [9.216, 3.931, 10.101], [5.486, 4.724, 11.579], [10.433, 10.126, 8.402], [4.469, 9.941, 9.992], [8.847, 1.09, 9.662], [9.146, 8.058, 9.966], [3.336, 1.784, 9.542], [7.869, 7.458, 9.19], [9.747, 3.645, 5.222], [7.304, 3.575, 8.315], [9.928, 2.061, 5.602], [6.716, 3.654, 11.616], [9.747, 9.894, 11.668], [4.35, 5.27, 8.631], [6.373, 3.944, 7.021], [2.614, 8.333, 10.548], [0.784, 9.171, 7.39], [3.167, 4.187, 8.512], [1.006, 6.152, 11.758], [0.6, 4.498, 11.844], [6.188, 0.344, 5.492], [8.029, 0.079, 7.337], [1.421, 7.861, 8.075], [0.048, 3.395, 10.754], [2.064, 2.247, 7.263], [4.922, 0.519, 7.845], [6.487, 2.036, 11.782], [10.311, 8.581, 6.252], [8.949, 4.845, 6.004], [3.718, 6.763, 8.71], [10.321, 7.231, 12.102], [4.861, 1.76, 16.399], [8.481, 4.539, 8.836], [4.697, 0.902, 9.414], [1.906, 10.106, 6.706], [2.13, 1.106, 6.13], [9.228, 0.871, 11.234], [5.07, 1.144, 6.344], [5.334, 5.141, 7.362], [3.74, 9.277, 11.227], [4.923, 8.484, 12.044], [5.842, 1.582, 10.324], [7.793, 5.872, 9.367], [7.746, 10.481, 5.732], [3.649, 1.097, 5.546], [9.071, 6.394, 5.498], [5.061, 4.927, 10.027], [4.304, 4.156, 12.528], [9.815, 1.931, 7.231], [0.899, 1.515, 5.131], [7.175, 0.435, 17.757], [9.45, 4.824, 7.56], [9.256, 0.728, 8.17], [8.181, 7.773, 7.658], [7.981, 8.925, 5.292], [6.052, 6.187, 12.035], [7.89, 1.24, 12.003], [8.751, 1.072, 5.014], [2.428, 0.321, 13.571], [6.516, 7.947, 9.957], [1.087, 3.09, 9.591], [1.281, 8.92, 19.664], [6.603, 8.964, 23.323], [4.745, 7.377, 18.334], [8.353, 6.38, 22.224], [4.851, 1.128, 22.221], [3.061, 4.818, 19.673], [4.851, 6.377, 22.225], [4.79, 3.68, 19.834], [6.633, 4.672, 19.579], [5.088, 0.924, 19.927], [8.316, 2.071, 18.13], [3.122, 0.922, 18.333], [1.35, 10.258, 23.692], [8.541, 3.615, 19.492], [10.106, 4.971, 21.744], [1.363, 0.837, 20.148], [10.102, 8.966, 23.323], [1.351, 6.378, 22.228], [10.099, 10.22, 21.739], [1.424, 3.531, 20.032], [1.375, 6.121, 20.079], [3.1, 10.215, 21.737], [10.102, 3.714, 23.325], [6.603, 2.241, 21.933], [1.35, 2.564, 23.749], [4.855, 6.164, 20.034], [8.334, 7.305, 18.51], [0.395, 3.788, 17.777], [6.502, 5.983, 17.978], [8.353, 7.815, 23.75], [9.698, 8.848, 17.882], [4.851, 10.256, 23.694], [6.638, 9.961, 19.576], [10.103, 7.496, 21.933], [1.509, 6.475, 15.987], [8.226, 6.038, 20.109], [8.35, 10.257, 23.698], [3.04, 9.896, 19.66], [8.353, 1.128, 22.223], [3.102, 8.964, 23.322], [9.997, 10.022, 19.615], [1.352, 7.818, 23.752], [4.791, 8.849, 19.8], [8.304, 8.796, 19.964], [6.604, 10.214, 21.738], [3.101, 7.49, 21.936], [4.687, 7.018, 16.211], [8.969, 2.318, 16.18], [7.758, 8.187, 12.196], [4.782, 2.267, 18.382], [10.101, 2.248, 21.93], [1.396, 2.112, 18.56], [3.051, 6.09, 18.111], [6.603, 7.491, 21.934], [8.349, 5.006, 23.695], [1.778, 4.534, 16.414], [8.257, 0.884, 20.042], [2.687, 9.478, 14.526], [4.852, 2.564, 23.748], [3.098, 4.963, 21.742], [-0.26, 4.757, 19.62], [6.556, 3.18, 18.09], [6.599, 4.965, 21.74], [3.101, 2.241, 21.934], [4.85, 5.006, 23.697], [3.1, 3.713, 23.325], [8.353, 2.565, 23.751], [1.349, 1.13, 22.22], [8.281, 7.138, 16.431], [4.852, 7.815, 23.748], [6.602, 3.712, 23.323], [1.352, 5.007, 23.704], [6.623, 8.196, 14.861], [1.233, 7.463, 18.078], [9.611, 10.382, 15.22], [10.004, 6.19, 18.258], [-0.049, 1.498, 15.348], [3.019, 3.451, 17.89], [6.386, 4.999, 14.892], [3.379, 0.205, 16.268], [6.56, 8.502, 17.982], [2.935, 10.364, 12.099], [5.151, 3.113, 14.655], [5.722, 1.762, 13.136], [3.293, 4.527, 15.042], [2.131, 6.167, 12.898], [3.035, 7.089, 14.705], [1.428, 1.236, 16.47], [3.216, 8.847, 17.737], [0.832, 3.485, 14.969], [2.269, 3.623, 13.348], [7.998, 9.366, 16.215], [6.546, 6.592, 15.789], [10.128, 1.102, 18.32]]}, "notes_on_the_results": {"known_limit": "Where our DFT code holds a lanthanide's 4f shell in the core, it uses pslibrary's PAW files with an added f projector. That projector was set by agreement with VASP, so a repeat in VASP isn't wholly independent. "}, "run_times": ["melt and quench of 2 cells with the learned potential PET-MAD, 64 runs (166 atoms): 2,017 to 4,886 s each on 4 vCPUs (AMD EPYC, Intel Xeon).", "r²SCAN relaxation in our DFT code, 128 runs (166 atoms): 128 to 1,450 s each on 16 vCPUs (AMD EPYC, Intel Xeon).", "HSE06 single point in our DFT code, 4 runs (166 atoms): 413 to 630 s each on 16 vCPUs (AMD EPYC)."]}